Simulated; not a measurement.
{"formula": "InGaSeS2", "space_group": "Cmc2_1", "property": "band gap", "method": {"name": "HSE06, without phonons or spin–orbit coupling, but for the values that name the coupling", "program": "dft", "known_error": "In our tests on 150 semiconductors to which it gave 1 to 4 eV, HSE06 missed the measured gap by 0.3 eV on average, and was up to about 1 eV too narrow in ionic ones."}, "notes": ["HSE06's band edges were sought on its k-mesh, at points where the ground state's bands lie at or near their edges, and where its own levels pointed to a narrower gap. So a place that symmetry doesn't fix is usually taken from those bands, and is only rough.", "Coordinates of k are in the reciprocal axes of the conventional cell."], "values": {"band_gap_eV": 2.38, "gap_type": "indirect", "valence_top_at": "near k = (0.31, 1, 0)", "conduction_bottom_at": "Γ", "least_direct_gap_eV": 2.54, "least_direct_gap_at": "Γ", "band_gap_with_spin_orbit_eV": 2.37}, "structure": {"cell": {"a": 3.846, "b": 19.529, "c": 6.216}, "sites": [["In", "4a", 0, 0.1689, 0], ["Ga", "4a", 0, 0.3827, 0.0529], ["Se", "4a", 0, 0.0609, 0.7096], ["S", "4a", 0, 0.2794, 0.2396], ["S", "4a", 0, 0.3914, 0.6948]], "relaxed_in": "r²SCAN+rVV10", "starting_structure": "a calculated one, made by putting other elements into a structure from the Materials Project or the Crystallography Open Database and relaxing it with the learned potential PET-OMat"}, "ground_state": {"method": "r²SCAN+rVV10", "program": "dft", "energy_above_hull_meV_per_atom": 0, "band_gap_eV": 1.93, "magnetic_order": "none"}, "notes_on_the_results": {"notes": ["The gap with spin–orbit coupling is HSE06's, less the 0.01 eV that the coupling takes from the gap in r²SCAN on this structure."]}, "run_times": {"this_property": ["HSE06 single point with band energies (10 atoms, 48 k-points, bands at 5 k-points): 34 s on 16 vCPUs (AMD EPYC).", "r²SCAN single point, 2 runs (10 atoms): 13 s (40 k-points) and 18 s (200 k-points) on 4 vCPUs (AMD EPYC).", "r²SCAN single point with band energies, 2 runs (10 atoms, 40 k-points): 18 s (bands at 28 k-points) and 23 s (bands at 63 k-points) on 4 vCPUs (AMD EPYC).", "r²SCAN+SOC single point with band energies (10 atoms, 40 k-points, with a search for the band edges over many further k-points): 37 s on 16 vCPUs (AMD EPYC).", "Together these used 24 vCPU-minutes.", "Of these, the runs added for a study of the band edges with spin–orbit coupling (methods run: r²SCAN, r²SCAN+SOC) used 15 vCPU-minutes.", "A calculation may also rest on runs that weren't added for it."]}}